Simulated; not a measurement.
{"formula": "WMnNi6", "space_group": "P4/mmm", "property": "magnetic moments under pressure", "method": {"name": "r²SCAN, from cells of slightly less and more volume with the shape and atoms relaxed, at 0 K", "program": "dft", "known_error": "In our tests of r²SCAN on three strongly magnetic metals, the net moment's fall with pressure was within 12% of the measured one in two of them, but three times too small in YFe₂, and in 29 crystals whose d ln m/d ln V was 1 or more, another meta-GGA found no magnetic order in half, and typically differed by a factor of two in the rest."}, "notes": ["The values leave out spin–orbit coupling.", "The remaining notes are on the crystal's structure and ground state.", "r²SCAN can give a metal moments that are too large, or that the real one lacks, and can choose the wrong order."], "values": {"log_moment_slope_with_log_volume": 0.46, "hydrostatic_bulk_modulus_GPa": 220}, "structure": {"cell": {"a": 3.584, "c": 7.126}, "sites": [["W", "1a", 0, 0, 0], ["Mn", "1b", 0, 0, 0.5], ["Ni", "1c", 0.5, 0.5, 0], ["Ni", "1d", 0.5, 0.5, 0.5], ["Ni", "4i", 0, 0.5, 0.2461]], "relaxed_in": "r²SCAN", "starting_structure": "a calculated one from the Alexandria database"}, "ground_state": {"method": "r²SCAN", "program": "dft", "energy_above_hull_meV_per_atom": 26, "magnetic_order": "antiferromagnetic"}, "notes_on_the_results": {"notes": ["With 2% less and more volume (steps of 0.02 in ln V), and the shape and atoms relaxed, in the same magnetic order, the pressure changes by +4.61 and −4.17 GPa, which is a bulk modulus of 220 GPa. Each 1% of volume changes a by 0.32% and c by 0.35%.", "The integral of the spin density's size, which is 0.74 μB per atom, changes by −0.91% when squeezed and by +0.91% when stretched, so d ln m/d ln V is 0.46."]}, "run_times": {"this_property": ["r²SCAN relaxation in a fixed cell, 7 runs (16 atoms, 484 k-points, spin-polarised): from 23 s (1 step) to 2.0 min (3 steps) on 16 vCPUs, summing to 5.3 min."]}}